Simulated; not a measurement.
{"formula": "CsLuMnS3", "space_group": "Cmcm", "property": "orbital make-up of the electronic states", "method": {"name": "r²SCAN+rVV10, with Löwdin's projections of the states", "program": "our DFT code", "known_error": "In our tests on 61 crystals, our DFT code and VASP agreed within 0.05 eV on a centre and 1 point on a share nine times in ten, but another choice of orbitals often changes a share by 10 to 60% of itself, and typically moves a centre by 0.1 eV, or by 0.3 for an early metal's d and 0.7 for a metal's p."}, "notes": ["Our DFT code projects the states on free atoms' orbitals, made orthogonal by Löwdin's method, and our own script averages over energy, so counts and shares are approximate.", "A shell's centre is the mean energy of the middle 80% of its filled states, over all its element's atoms, and its marks are the means around their 10% and 90% points. Its count includes its share of the bonds, so a formally empty shell has one too.", "Energies are from the valence-band top, and states are counted down to −12 eV, or −17 for Cs 5p, Lu 5d and S 3p. A shell may have gaps between its marks, so its centre is a mean and needn't be a level. Weight in a distant band can pull a mark far out, and the centre too.", "The shares of the highest filled and the lowest empty state are means over any states that are degenerate with them. Those within 0.3 eV can differ, since a flatter band nearby can outweigh that state.", "The rest of the states lies in shells that aren't named, such as most elements' outer s, or in no orbital, as between the atoms. Most metals' empty p shells aren't projected on, so their neighbours' counts and shares take in part of that weight.", "The empty d shell of Cs isn't projected on, so the other atoms' shares take in part of that weight.", "The d shell of Lu is wide enough to take in part of the neighbours' states, so its weight in the filled states can be too high.", "r²SCAN puts Lu's filled 4f levels too high, so their centre is too shallow.", "These states are calculated without spin–orbit coupling, which would split Cs 5p and Lu 4f.", "The remaining notes are on the crystal's structure and ground state.", "Without a U, the gap in r²SCAN+rVV10 of a compound with moments on an open d shell can be several times too narrow.", "r²SCAN+rVV10 can choose the wrong magnetic order, or give one to a crystal that really has none."], "structure": {"cell": {"a": 3.949, "b": 15.287, "c": 10.434}, "sites": [["Cs", "4c", 0, 0.2627, 0.25], ["Lu", "4a", 0, 0, 0], ["Mn", "4c", 0, 0.5415, 0.25], ["S", "4c", 0, 0.9516, 0.25], ["S", "8f", 0, 0.3853, 0.5526]], "relaxed_in": "r²SCAN+rVV10", "starting_structure": "a calculated one, made by putting other elements into a structure from the Materials Project or the Crystallography Open Database and relaxing it with the learned potential PET-OMat"}, "values": {"filled_shells": {"Cs 5p": {"electrons_per_atom": 6.0, "centre_eV": -8.04, "lower_mark_eV": -8.5, "upper_mark_eV": -7.6}, "Lu 5d": {"electrons_per_atom": 2.0, "centre_eV": null, "lower_mark_eV": null, "upper_mark_eV": -1.2}, "Lu 4f": {"electrons_per_atom": 14.0, "centre_eV": -4.11, "lower_mark_eV": -4.2, "upper_mark_eV": -4.0}, "Mn 3d": {"electrons_per_atom": 5.4, "centre_eV": -2.38, "lower_mark_eV": -3.9, "upper_mark_eV": -0.5}, "S 3p": {"electrons_per_atom": 4.9, "centre_eV": -2.39, "lower_mark_eV": -4.1, "upper_mark_eV": -0.7}}, "shares_within_0.3_eV_of_the_valence_band_top_percent": {"S 3p": 59, "Mn 3d": 34, "Lu 5d": 2, "the rest": 5}, "shares_within_0.3_eV_of_the_conduction_band_bottom_percent": {"Mn 3d": 51, "Lu 5d": 32, "S 3p": 8, "the rest": 9}, "shares_of_the_highest_filled_state_percent": {"S 3p": 63, "Mn 3d": 30, "Lu 5d": 2, "the rest": 4}, "shares_of_the_lowest_empty_state_percent": {"Mn 3d": 48, "Lu 5d": 39, "S 3p": 6, "the rest": 7}}, "ground_state": {"method": "r²SCAN+rVV10", "program": "our DFT code", "energy_above_hull_meV_per_atom": 3, "magnetic_order": "antiferromagnetic"}, "notes_on_the_results": {"notes": ["Part of Lu 5d lies far down, among the s bands, which pull its lower mark down to −12.1 eV, and can pull its centre too, which comes out at −4.05 eV, so neither is given as a value.", "The highest energy at which Cs 5p holds most of the states is −7.55 eV, and the next band begins 2.80 eV above that."]}, "run_times": {"this_property": ["Our DFT code, r²SCAN+rVV10 single point with density of states (24 atoms, 48 k-points, 384-point k-mesh for the density of states, spin-polarised): 3.4 min on 16 vCPUs (Intel Xeon)."]}}